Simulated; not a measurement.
{"formula": "Ba2Ca(BO3)2", "space_group": "C2/m", "property": "point defect", "of": {"defect": "interstitial O"}, "method": {"name": "r²SCAN supercell at one k-point, searched from several starting structures in PBEsol, corrected for its size, and set against HSE06's band edges", "program": "VASP 6.6.1, with our DFT code for the band edges and the permittivity, and pydefect 0.10.1 for the correction", "known_error": "This sort of defect wasn't checked systematically, but donors' levels deeper than 0.1 eV were 0.4 eV from measured ones on average, and anion vacancies' 0.6 eV; formation energies were 0.5 eV off for Schottky and Frenkel pairs, nearly all in halides, and a like calculation of neutral oxygen vacancies was 0.8 eV off."}, "notes": ["Charges from +2 to −2 were calculated, in a supercell of 66 atoms whose images lie 9.7 Å apart. There, at one mean-value k-point, away from Γ, VASP relaxed 17 defect structures with PBEsol, and then, with r²SCAN, the best at each charge that the defect held. A relaxation stops, often at its first step in the second functional, once it is predicted to gain under 4 meV more in the first or 8 meV in the second, and that gain is counted. One that runs out of steps may have up to 50 meV left. The size correction (after Kumagai and Oba) uses a static permittivity of 10.9 to 13.0 by axis.", "Each charge's spin was chosen at a k-point that splits degenerate levels, and in PBEsol unless another came close there, so a higher one may be the true one. Only its likeliest places were calculated, so a lower one may have been missed. Only the nearest neighbours are listed, so longer bonds may be left out.", "The remaining notes are on the crystal's structure and ground state.", "The gap in r²SCAN is typically 20 to 30% too narrow, by our tests."], "caution": "Some of these results are doubtful; see the notes after them.", "structure": {"cell": {"a": 9.674, "b": 5.446, "c": 6.64, "beta": 119.52}, "sites": [["Ba", "4i", 0.2115, 0, 0.6843], ["Ca", "2a", 0, 0, 0], ["B", "4i", 0.4371, 0, 0.2449], ["O", "4i", 0.2771, 0, 0.1763], ["O", "8j", 0.0176, 0.2805, 0.2733]], "relaxed_in": "r²SCAN", "starting_structure": "a measured one from the Crystallography Open Database"}, "values": {"stable_charges": null, "transition_levels": null, "formation_energy_with_fermi_level_at_valence_band_top_eV": null, "formation_energy_with_fermi_level_in_mid_gap_eV": null}, "ground_state": {"method": "r²SCAN", "program": "our DFT code", "energy_above_hull_meV_per_atom": 0, "magnetic_order": "none"}, "notes_on_the_results": {"notes": ["The band edges are HSE06's, by our DFT code, 5.9 eV apart. Aligned by the mean electrostatic potential, HSE06's valence-band top lies 0.82 eV below r²SCAN's, and its conduction-band bottom 0.34 eV above r²SCAN's, whose gap is 4.73 eV with the supercell's settings. Unless it is said below, a deep level stays put while those edges move, so its depth changes by that edge's shift.", "The defect's levels aren't settled, since at a charge of −1 a run didn't finish or didn't settle.", "The study goes on without counting those runs of the defect, so none of the numbers below is settled. As the Fermi level rises through the gap, the defect's charge goes from +1 to 0, then −1, then −2. (+1/0) lies 0.71 eV above the valence-band top and 5.19 eV below the conduction-band bottom. (0/−1) lies 2.11 eV above the valence-band top and 3.79 eV below the conduction-band bottom. (−1/−2) lies 2.46 eV above the valence-band top and 3.43 eV below the conduction-band bottom.", "At a charge of −2, it has 1 B at 1.48 Å. At a charge of −1, with one unpaired electron and 91% of the atoms' spin on two O, it has 1 B at 1.51 Å and 1 Ca at 2.33 Å. At a charge of 0, it has 1 O at 1.50 Å, and one O atom has moved 0.7 Å away from it. At a charge of +1, with one unpaired electron and 75% of the atoms' spin on three O, it has 1 O at 1.40 Å.", "Formation energy, not settled: 1.13 eV with the Fermi level in mid-gap (1.75 eV at the valence-band top and −4.77 eV at the conduction-band bottom), under the conditions of growth that favour the defect most, with a chemical potential, counted from the element at 0 K, of −1.10 eV for O, in equilibrium with O₂ gas at 1000 K and 1 bar. Under the conditions that favour it least, it costs 4.04 eV more. Where the energy is below zero, the defect would form until it had moved the Fermi level.", "At a charge of −1 the defect can capture an electron from the conduction-band bottom, which frees 3.43 eV. Its luminescence isn't settled, since its levels aren't, so these numbers are only for information. The atoms then move, by 3.2 amu^½ Å in mass-weighted distance, and give 1.80 eV to phonons, so the emission peaks at 1.64 eV. Of that relaxation, 0.41 eV is the correction for the cell's size, mostly for the ions' polarisation beyond it. The motion and its forces are only those within the cell. By the forces that set off that motion, the phonons' mean energy is 79 meV, and so the Huang–Rhys factor is 23. That makes the band 0.89 eV wide at half its height in the cold, and 0.93 eV at 300 K. The two states' parabolas cross 0.37 eV up, which is the classical barrier to capture without light. Any error in HSE06's gap passes into these energies.", "At a charge of −1 and −2 at least one starting structure didn't settle, or rearranged the whole cell, and is left out."]}, "run_times": {"this_property": ["Our DFT code, r²SCAN single point (11 atoms, 60 k-points): 13 s on 4 vCPUs (AMD EPYC).", "Our DFT code, HSE06 single point (11 atoms, 36 k-points): 19 s on 16 vCPUs (AMD EPYC).", "Our DFT code, r²SCAN single point with band energies (11 atoms, 135 k-points, bands at 4 k-points): 17 s on 4 vCPUs (AMD EPYC).", "Our DFT code, r²SCAN DFPT Γ-point phonons, permittivity and Born charges with their ground state (11 atoms, 60 k-points, further k-points of its own for the field's response): 18 s on 16 vCPUs (AMD EPYC).", "pydefect, finite-size charge corrections, 17 runs: 2 to 4 s each on 4 vCPUs (AMD EPYC), summing to 46 s.", "Its runs, timed or not, include those on the perfect crystal, and any on an element, but not those behind its hull of competing phases."]}}